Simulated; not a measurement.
{"formula": "ZrRh3", "space_group": "Pm-3m", "property": "the elastic constants, and the bulk, shear and Young's moduli", "method": {"name": "small strains, starting from the crystal as relaxed in RPBE", "program": "our DFT code", "run_in": "RPBE", "as_run": ["Our DFT code strained the relaxed crystal, in RPBE."], "in_general": "The cell is strained slightly along each independent direction, its atoms are relaxed, and the elastic constants are read from the stresses, in the ground state's own method and magnetic order. The moduli are Hill's means for a dense polycrystal at 0 K. They say how a perfect crystal gives at first, and nothing of when it yields or breaks. Our DFT code, VASP or ABINIT gives the forces and stresses, and our own scripts fit the constants to them. Outside our DFT code they also relax the atoms, and they correct VASP's stress for its cutoff."}, "notes": ["Our DFT code strained the relaxed crystal, in RPBE."], "values": {"bulk_modulus_in_GPa": 198, "shear_modulus_in_GPa": 106, "Young's_modulus_in_GPa": 271}, "structure": {"cell": {"a": 3.981}, "sites": [["Zr", "1a", 0, 0, 0], ["Rh", "3c", 0, 0.5, 0.5]], "relaxed_in": "RPBE", "starting_structure": "a measured one from the Crystallography Open Database"}, "notes_on_the_results": {"notes": ["Elastic constants in GPa (atoms relaxed under strains of about 2%): C₁₁ = 299, C₁₂ = 148, C₄₄ = 134.", "A polycrystal, by Hill's mean: bulk modulus 198 GPa, shear modulus 106 GPa, Young's modulus 271 GPa, Poisson's ratio 0.27."]}, "run_times": {"this_calculation": ["Our DFT code, RPBE relaxation in a fixed cell for the elastic constants, 2 runs (4 atoms, 19×19×19 k-mesh, 1 step): 6 to 9 s each on 16 vCPUs (AMD EPYC)."]}}